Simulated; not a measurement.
{"formula": "SrCu2Au4", "space_group": "I4/mmm", "property": "plasma frequency and Fermi velocity", "method": {"name": "r²SCAN", "program": "The DFT code and BoltzTraP2 26.3.1", "known_error": "In our tests on 28 metals, its plasma frequencies missed the measured ones by 13% in the median and were mostly too high, most of all in the magnets Fe and FeSn, at 1.7 and 2.6 times the measured."}, "notes": ["BoltzTraP2 interpolated the bands from 2728 irreducible k-points. The sums over the Fermi surface are at 300 K, without spin–orbit coupling. The plasma frequency is Drude's, unscreened. All electrons are taken to have one mean free path λ, which isn't calculated. Correlations that make electrons heavier are left out."], "structure": {"cell": {"a": 7.031, "c": 5.223}, "sites": [["Sr", "2a", 0, 0, 0], ["Cu", "4d", 0, 0.5, 0.25], ["Au", "8h", 0.3013, 0.3013, 0]], "relaxed_in": "r²SCAN", "starting_structure": "a calculated one from the Alexandria database"}, "values": {"plasma_frequency_eV": 5.25, "rms_fermi_velocity_1e5_m_per_s": 7.38, "resistivity_times_mean_free_path_1e-16_ohm_m2": 14.3, "lowest_plasma_frequency_eV": 4.89, "highest_plasma_frequency_eV": 5.42, "resistivity_times_mean_free_path_along_best_axis_1e-16_ohm_m2": 14.2, "resistivity_times_mean_free_path_along_worst_axis_1e-16_ohm_m2": 14.3}, "ground_state": {"method": "r²SCAN", "program": "dft", "energy_above_hull_meV_per_atom": 75, "magnetic_order": "none"}, "notes_on_the_results": {"notes": ["The plasma frequency is 5.42 eV in the ab plane and 4.89 along c, with a root mean square of 5.25. On their own k-mesh, these sums have 0.36 states per eV and atom at the Fermi level.", "The resistivity times λ is 14.3 × 10⁻¹⁶ Ω m² in the ab plane and 14.2 along c, with a harmonic mean of 14.3."]}, "run_times": {"this_property": ["r²SCAN single point with band energies, 2 runs (7 atoms, 320 k-points): 33 s (bands at 75 k-points) and 45 s (bands at 196 k-points) on 4 vCPUs (Intel Xeon).", "r²SCAN single point with band energies, 9 runs (7 atoms, 320 k-points): from 11 s (bands at 434 k-points) to 19 s (bands at 1,060 k-points) on 16 vCPUs, summing to 2.2 min.", "BoltzTraP2, band interpolation and Boltzmann transport, 5 runs (7 atoms, 4 bands): from 11 s (75 irreducible k-points) to 87 s (2,728 irreducible k-points) on 4 vCPUs (AMD EPYC), summing to 2.5 min.", "Together these used 50 vCPU-minutes."]}}